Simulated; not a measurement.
{"formula": "Mg14ZrBi", "space_group": "P-6m2", "property": "plasma frequency and Fermi velocity", "method": {"name": "r²SCAN", "program": "The DFT code and BoltzTraP2 26.3.1", "known_error": "In our tests on 28 metals, its plasma frequencies missed the measured ones by 13% in the median and were mostly too high, most of all in the magnets Fe and FeSn, at 1.7 and 2.6 times the measured."}, "notes": ["BoltzTraP2 interpolated the bands from 308 irreducible k-points. The sums over the Fermi surface are at 300 K, without spin–orbit coupling. The plasma frequency is Drude's, unscreened. All electrons are taken to have one mean free path λ, which isn't calculated. Correlations that make electrons heavier are left out."], "values": {"plasma_frequency_eV": 3.49, "rms_fermi_velocity_1e5_m_per_s": 4.79, "resistivity_times_mean_free_path_1e-16_ohm_m2": 21.7, "lowest_plasma_frequency_eV": 2.78, "highest_plasma_frequency_eV": 3.8, "resistivity_times_mean_free_path_along_best_axis_1e-16_ohm_m2": 18.9, "resistivity_times_mean_free_path_along_worst_axis_1e-16_ohm_m2": 30.7}, "structure": {"cell": {"a": 6.407, "c": 10.3}, "sites": [["Mg", "2g", 0, 0, 0.2421], ["Mg", "3j", 0.8298, 0.1702, 0], ["Mg", "3k", 0.835, 0.165, 0.5], ["Mg", "6n", 0.4973, 0.5027, 0.2458], ["Zr", "1c", "1/3", "2/3", 0], ["Bi", "1d", "1/3", "2/3", 0.5]], "relaxed_in": "r²SCAN", "starting_structure": "a calculated one from the Alexandria database"}, "ground_state": {"method": "r²SCAN", "program": "dft", "energy_above_hull_meV_per_atom": 75, "magnetic_order": "none"}, "notes_on_the_results": {"notes": ["The plasma frequency is 3.80 eV in the ab plane and 2.78 along c, with a root mean square of 3.49. On their own k-mesh, these sums have 0.47 states per eV and atom at the Fermi level.", "The resistivity times λ is 18.9 × 10⁻¹⁶ Ω m² in the ab plane and 30.7 along c, with a harmonic mean of 21.7."]}, "run_times": {"this_property": ["r²SCAN single point with band energies, 7 runs (16 atoms, 144 k-points): from 12 s (bands at 30 k-points) to 70 s (bands at 320 k-points) on 16 vCPUs, summing to 4.6 min.", "BoltzTraP2, band interpolation and Boltzmann transport, 4 runs (16 atoms): from 3 s (8 bands, 30 irreducible k-points) to 6 s (9 bands, 308 irreducible k-points) on 4 vCPUs (AMD EPYC), summing to 20 s.", "Together these used 75 vCPU-minutes."]}}